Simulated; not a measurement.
{"formula": "VCr3As4", "space_group": "P2/m", "property": "relaxed structure and formation energy", "method": {"name": "r²SCAN", "program": "dft", "known_error": "On magnetic metals in our tests, it missed measured formation enthalpies by 0.08 eV per atom and volumes by 2% on average. Its competing phases and elements may have used any of our builds. Put on one zero, their energies agreed within 0.13 meV per atom in nine of ten, but about one magnetic run in fifty ended in another state."}, "notes": ["A learned potential took the relaxation's first steps, and DFT finished it. No distortion of lower symmetry was looked for, except any that an order of spins or orbitals brings, so the crystal may be unstable against one.", "The hull is built from a list of measured and predicted phases of these elements, in the same method. Most of those were relaxed by a learned potential and then loosely by DFT, which in a few left the potential's cell as it was.", "In our tests the cohesive energies of 22 transition metals missed by 0.4 eV per atom on average, and a compound carries its elements' errors in proportion.", "The states at the Fermi level are averaged over about 0.1 eV.", "A label such as Cr1 counts that element's sites, in the structure's order.", "r²SCAN puts the magnetic metals Cr, Fe and Co too low in energy beside many of their compounds, so one that has been made can seem unstable, most of all where that element is among its competing phases. In our tests, the formation energies of CoSb, Co₂P, Zr₂Co, HfCo₂, FeGe, FeSi and Cr₃Si lay about 0.1 to 0.2 eV per atom above measured ones, but those of Pt's alloys with Cr or Fe (CrPt₃, FePt, FePt₃ and Fe₃Pt) lay about as far below.", "r²SCAN can give a metal moments that are too large, or that the real one lacks, and can choose the wrong order.", "r²SCAN's large moments on Cr made several metals' volumes over 5% too large in our tests."], "values": {"formation_energy_eV_per_atom": -0.455, "energy_above_hull_meV_per_atom": 13, "cohesive_energy_eV_per_atom": 3.78, "band_gap_eV": 0.0, "states_at_fermi_level_per_eV_per_atom": 0.37, "unenhanced_sommerfeld_coefficient_mJ_per_K2_per_mol_of_atoms": 0.88, "density_g_per_cm3": 6.28, "volume_Å3_per_atom": 16.75, "magnetic_order": "ferrimagnetic", "kind_of_order_is_decided_in_this_method": true, "net_moment_μB_per_formula_unit": 0.55, "dimensions_of_bonding": 3, "is_polar": false, "nearest_neighbours_Å": {"Cr–As": 2.54, "V–As": 2.59}, "neighbours": {"V": "6 As at 2.59 Å and 2 Cr at 2.76 Å [VAs₆ octahedron, angles 86 to 94°]", "Cr1": "6 As (4 at 2.55 and 2 at 2.57 Å) and 2 V at 2.76 Å [CrAs₆ octahedron, angles 85 to 95°]", "Cr2": "6 As (4 at 2.56 and 2 at 2.58 Å) and 2 Cr at 2.76 Å [CrAs₆ octahedron, angles 87 to 93°]", "Cr3": "6 As (2 at 2.54 and 4 at 2.55 Å) and 2 Cr at 2.76 Å [CrAs₆ octahedron, angles 85 to 95°]", "As1": "5 Cr (2 at 2.55, 2 at 2.56 and 1 at 2.57 Å) and 1 V at 2.59 Å", "As2": "4 Cr (1 at 2.54, 2 at 2.55 and 1 at 2.58 Å) and 2 V at 2.59 Å"}, "shortest_distances_of_other_pairs_Å": {"V–V": 3.71}, "lowest_mixture_of_other_formulas": [{"formula": "CrAs", "space_group": "P6_3/mmc", "share_of_atoms": 0.75, "formation_energy_eV_per_atom": -0.404, "structure_is_from": "the Materials Project"}, {"formula": "VAs", "space_group": "Cmcm", "share_of_atoms": 0.25, "formation_energy_eV_per_atom": -0.658, "structure_is_from": "the Materials Project"}], "energy_above_that_mixture_meV_per_atom": 13}, "structure": {"cell": {"a": 5.512, "b": 3.714, "c": 6.545, "beta": 90.02}, "sites": [["V", "1a", 0, 0, 0], ["Cr", "1d", 0.5, 0, 0], ["Cr", "1f", 0, 0.5, 0.5], ["Cr", "1h", 0.5, 0.5, 0.5], ["As", "2m", 0.2522, 0, 0.6671], ["As", "2n", 0.2566, 0.5, 0.1703]], "relaxed_in": "r²SCAN", "before_relaxation": {"source": "a calculated one from the Materials Project", "space_group": "Pm", "cell": {"a": 5.642, "b": 3.535, "c": 6.273, "beta": 90.12}, "sites": [["V", "1a", 0, 0, 0], ["Cr", "1a", 0.4996, 0, 0.0799], ["Cr", "1b", 0.4873, 0.5, 0.5032], ["Cr", "1b", 0.989, 0.5, 0.5979], ["As", "1a", 0.196, 0, 0.3742], ["As", "1a", 0.7017, 0, 0.7092], ["As", "1b", 0.2924, 0.5, 0.8716], ["As", "1b", 0.7866, 0.5, 0.2194]]}}, "notes_on_the_results": {"notes": ["The crystal's relaxation began in space group Pm with 8 atoms in the primitive cell, and ended within 0.03 Å of the higher symmetry of space group P2/m.", "Through its 6 As, V shares faces with 2 Cr, edges with 2 V and 4 Cr, and corners with 12 Cr. Through its 6 As, Cr1 shares faces with 2 V, edges with 6 Cr, and corners with 4 V and 8 Cr (Cr–As–Cr 130 to 131°). Through its 6 As, Cr2 shares faces with 2 Cr, edges with 4 V and 2 Cr, and corners with 12 Cr (Cr–As–Cr 129 to 131°). Through its 6 As, Cr3 shares faces with 2 Cr, edges with 6 Cr, and corners with 8 V and 4 Cr (Cr–As–Cr 129°).", "The formation energy is relative to bcc V, antiferromagnetic bcc Cr and black As (not its usual form).", "No other structure of this formula was found to lie lower."]}, "run_times": {"relaxation_and_ground_state": ["r²SCAN single point, 28 runs (spin-polarised): from 11 s (8 atoms, 80 k-points) to 2.5 min (16 atoms, 180 k-points, light settings) on 4 vCPUs, summing to 21 min.", "r²SCAN single point, 15 runs (spin-polarised): from 9 s (8 atoms, 360 k-points, light settings) to 33 s (16 atoms, 336 k-points) on 16 vCPUs (AMD EPYC), summing to 4.5 min.", "r²SCAN single point, 2 runs (16 atoms, 160 k-points, spin-polarised, light settings): 4 s each on one H100 GPU.", "r²SCAN relaxation, 7 runs (spin-polarised): from 60 s (8 atoms, 672 k-points, 5 steps) to 4.4 min (8 atoms, 294 k-points, 6 steps) on 4 vCPUs, summing to 18 min.", "r²SCAN relaxation, 7 runs (spin-polarised): from 4 s (8 atoms, 294 k-points, 4 steps) to 6 s (16 atoms, 144 k-points, 5 steps) on one H100 GPU, summing to 35 s.", "r²SCAN relaxation, 8 runs (spin-polarised): from 8 s (8 atoms, 252 k-points, 3 steps) to 2.1 min (8 atoms, 660 k-points, 5 steps) on 16 vCPUs, summing to 6.7 min.", "r²SCAN single point with band energies (8 atoms, 672 k-points, bands at 427 k-points, spin-polarised): 29 s on 16 vCPUs (AMD EPYC).", "Together these used 5.7 vCPU-hours and 44 s of an H100."]}}